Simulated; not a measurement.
{"formula": "KBiP2S7", "space_group": "P2_1/c", "property": "spin–orbit splittings at the band edges", "method": {"name": "r²SCAN with spin–orbit coupling", "program": "dft", "known_error": "In our tests on 11 semiconductors with no atom heavier than tellurium, r²SCAN's split-off energies were typically 5% under the measured ones (in Carrier and Wei, arXiv:cond-mat/0403409), while its gaps are usually too narrow, and its spin splittings have had only one test against measurement (Sakano et al., arXiv:1205.3005)."}, "notes": ["The bands, and so the gap, were made self-consistent with spin–orbit coupling, with no atom moved.", "The crystal has an inversion, which with time reversal keeps every level twofold, so no band's spins are split.", "Coordinates of k are in the reciprocal axes of the conventional cell.", "The remaining notes are on the crystal's structure and ground state.", "Without spin–orbit coupling, the gap in r²SCAN+rVV10 of a compound of Pb, Bi or Po can be far wider than the real one, as it is in PbTe and Bi₂Te₃.", "With spin–orbit coupling a gap in r²SCAN+rVV10 is usually too narrow, so it needn't be nearer the real one than the gap without."], "caution": "The crystal's structure or ground state is in some doubt; see the notes after the results.", "structure": {"cell": {"a": 9.507, "b": 12.283, "c": 9.115, "beta": 90.35}, "sites": [["K", "4e", 0.1151, 0.1911, 0.1267], ["Bi", "4e", 0.3426, 0.639, 0.6204], ["P", "4e", 0.2203, 0.6028, 0.9805], ["P", "4e", 0.319, 0.0372, 0.8008], ["S", "4e", 0.1149, 0.7072, 0.1113], ["S", "4e", 0.1218, 0.5532, 0.7943], ["S", "4e", 0.1651, 0.5295, 0.4263], ["S", "4e", 0.2477, 0.0523, 0.5799], ["S", "4e", 0.3469, 0.1955, 0.8509], ["S", "4e", 0.4067, 0.6728, 0.9293], ["S", "4e", 0.4956, 0.5549, 0.3135]], "relaxed_in": "r²SCAN+rVV10", "starting_structure": "a calculated one from the Materials Project"}, "values": {"r²SCAN_gap_without_the_coupling_eV": 2.68, "r²SCAN_gap_with_the_coupling_eV": 2.02, "valence_top_at": "near k = (0.42, 0, −0.33)", "conduction_bottom_at": "zone-boundary point k = (0.5, 0, 0)", "valence_spin_splitting_meV": 0, "valence_spin_splitting_coefficient_α_eV_Å": 0, "conduction_spin_splitting_meV": 0, "conduction_spin_splitting_coefficient_α_eV_Å": 0}, "ground_state": {"method": "r²SCAN+rVV10", "program": "dft", "energy_above_hull_meV_per_atom": 0, "magnetic_order": "none"}, "notes_on_the_results": {"notes": ["Without the coupling, neither edge is a threefold level that lies clear of the other bands, so no split-off energy is given.", "The remaining notes are on the crystal's structure and ground state.", "The ground state's band edges weren't searched for again with spin–orbit coupling, so its gap with that may be too wide."]}, "run_times": {"this_property": ["r²SCAN single point, 2 runs (44 atoms): 10 s (12 k-points) and 21 s (36 k-points) on 16 vCPUs (AMD EPYC).", "r²SCAN single point with band energies, 4 runs (44 atoms, 12 k-points): from 15 s (bands at 11 k-points) to 39 s (bands at 56 k-points) on 16 vCPUs, summing to 1.7 min.", "r²SCAN+SOC single point with band energies (44 atoms, 12 k-points, with a search for the band edges over many further k-points): 69 s on 16 vCPUs (AMD EPYC).", "Together these used 53 vCPU-minutes."]}}